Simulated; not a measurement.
{"formula": "ZrCo3B", "space_group": "Pm-3m", "property": "relaxed structure and formation energy", "method": {"name": "r²SCAN", "program": "dft", "known_error": "On magnetic metals in our tests, it missed measured formation enthalpies by 0.08 eV per atom and volumes by 2% on average. Its competing phases and elements may have used any of our builds. Put on one zero, their energies agreed within 0.13 meV per atom in nine of ten, but about one magnetic run in fifty ended in another state."}, "notes": ["A learned potential took the relaxation's first steps, and DFT finished it. No distortion of lower symmetry was looked for, except any that an order of spins or orbitals brings, so the crystal may be unstable against one.", "The hull is built from a list of measured and predicted phases of these elements, in the same method. Most of those were relaxed by a learned potential and then loosely by DFT, which in a few left the potential's cell as it was.", "In our tests the cohesive energies of 22 transition metals missed by 0.4 eV per atom on average, and a compound carries its elements' errors in proportion.", "The states at the Fermi level are averaged over about 0.1 eV.", "The formation energy is relative to ω-Zr (lower in r²SCAN than its usual form), ferromagnetic fcc Co (lower in r²SCAN than its usual form) and α-rhombohedral B.", "Our list of phases has no other structure of this formula, so none was compared.", "r²SCAN puts the magnetic metals Cr, Fe and Co too low in energy beside many of their compounds, so one that has been made can seem unstable, most of all where that element is among its competing phases. In our tests, the formation energies of CoSb, Co₂P, Zr₂Co, HfCo₂, FeGe, FeSi and Cr₃Si lay about 0.1 to 0.2 eV per atom above measured ones, but those of Pt's alloys with Cr or Fe (CrPt₃, FePt, FePt₃ and Fe₃Pt) lay about as far below.", "r²SCAN can give a metal moments that are too large, or that the real one lacks, and can choose the wrong order."], "caution": "Some of these results are doubtful; see the notes after them.", "structure": {"cell": {"a": 3.863}, "sites": [["Zr", "1a", 0, 0, 0], ["Co", "3c", 0, 0.5, 0.5], ["B", "1b", 0.5, 0.5, 0.5]], "relaxed_in": "r²SCAN", "before_relaxation": {"source": "a calculated one from the Alexandria database", "space_group": "Pm-3m", "cell": {"a": 3.876}, "sites": [["Zr", "1a", 0, 0, 0], ["Co", "3c", 0, 0.5, 0.5], ["B", "1b", 0.5, 0.5, 0.5]]}}, "values": {"formation_energy_eV_per_atom": -0.273, "energy_above_hull_meV_per_atom": 140, "cohesive_energy_eV_per_atom": 5.49, "band_gap_eV": 0.0, "states_at_fermi_level_per_eV_per_atom": 0.28, "unenhanced_sommerfeld_coefficient_mJ_per_K2_per_mol_of_atoms": 0.66, "density_g_per_cm3": 8.03, "volume_Å3_per_atom": 11.53, "magnetic_order": "antiferromagnetic", "kind_of_order_is_decided_in_this_method": true, "net_moment_μB_per_formula_unit": 0.0, "dimensions_of_bonding": 3, "is_polar": false, "nearest_neighbours_Å": {"Co–B": 1.93, "Zr–Co": 2.73}, "neighbours": {"Zr": "12 Co at 2.73 Å [cuboctahedron]", "Co": "2 B at 1.93 Å (180° apart), 4 Zr at 2.73 Å and 8 Co at 2.73 Å", "B": "6 Co at 1.93 Å [BCo₆ octahedron]"}, "shortest_distances_of_other_pairs_Å": {"Zr–Zr": 3.86}, "lowest_mixture_of_other_formulas": [{"formula": "Zr6Co23", "space_group": "Fm-3m", "share_of_atoms": 0.483, "formation_energy_eV_per_atom": -0.195, "structure_is_from": "the Materials Project"}, {"formula": "ZrB2", "space_group": "P6/mmm", "share_of_atoms": 0.3, "formation_energy_eV_per_atom": -1.063, "structure_is_from": "the Materials Project"}, {"formula": "Co", "share_of_atoms": 0.217}], "energy_above_that_mixture_meV_per_atom": 140}, "notes_on_the_results": {"notes": ["The relaxed crystal is itself among the listed phases, one built by analogy with a form of ZrRh₃B.", "In its magnetic order, a distortion strains the crystal by up to 2.4%, which is averaged out in the structure that is given.", "It has no gap, as the valence and conduction bands overlap, by at least 0.33 eV."]}, "run_times": {"relaxation_and_ground_state": ["The learned potential PET-OMat, first guess at the structure, which DFT may not use (5 atoms): 10 s on 4 vCPUs (AMD EPYC).", "r²SCAN single point, 11 runs: from 5 s (5 atoms, 9×9×9 k-mesh, light settings) to 18 s (10 atoms, 432 k-points, spin-polarised, light settings) on 4 vCPUs (AMD EPYC), summing to 1.8 min.", "r²SCAN single point (10 atoms, 9×9×9 k-mesh, spin-polarised): 10 s on 16 vCPUs (AMD EPYC).", "r²SCAN relaxation, 4 runs (5 atoms, 686 k-points): from 8 s (6 steps) to 26 s (spin-polarised, 6 steps) on 4 vCPUs (AMD EPYC), summing to 73 s.", "r²SCAN relaxation, 2 runs (10 atoms, spin-polarised): 12 s (9×9×9 k-mesh, 4 steps) and 13 s (7×7×7 k-mesh, 6 steps) on 16 vCPUs (AMD EPYC).", "r²SCAN single point with band energies, 5 runs (10 atoms, 9×9×9 k-mesh, spin-polarised): from 10 s (bands at 14 k-points) to 26 s (bands at 344 k-points) on 16 vCPUs (AMD EPYC), summing to 90 s.", "Together these used 46 vCPU-minutes."]}}